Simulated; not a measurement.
{"formula": "FeAsO4", "space_group": "P6_422", "property": "altermagnetism and spin splitting", "method": {"name": "r²SCAN+U (U = 2.5 eV on Fe)", "program": "dft", "known_error": "Its classing of a given order agreed with a second analysis for all 137 antiferromagnets in our tests, so it is as sure as the calculated order and structure."}, "notes": ["These values belong to the calculated collinear order, which may well not be the real one, and another order would have others.", "In the calculated order, spins are opposed in all of the Fe–Fe pairs at 4.90 Å and in none at 5.54 Å. The real crystal's pattern can be another.", "The remaining notes are on the crystal's structure and ground state.", "A non-collinear magnetic order, of which none was calculated, may be lower.", "In our tests on oxides, the gap in r²SCAN with a U missed measured ones by 0.5 eV on average, and was about as often too wide as too narrow.", "r²SCAN+U can choose the wrong magnetic order, or give one to a crystal that really has none."], "caution": "The crystal's structure or ground state is in some doubt; see the notes after the results.", "structure": {"cell": {"a": 5.538, "c": 12.13}, "sites": [["Fe", "3c", 0.5, 0, 0], ["As", "3d", 0.5, 0, 0.5], ["O", "12k", 0.1925, 0.4131, 0.7543]], "relaxed_in": "r²SCAN+U (U = 2.5 eV on Fe)", "starting_structure": "a calculated one from the Open Quantum Materials Database"}, "values": {"is_altermagnet": false, "largest_spin_moment_within_a_sphere_μB": 3.83}, "measured": ["Measured on FeAsO4 (P21/c): ordered moment 4.01 μB (for Fe, 4.2 K, time-of-flight neutron powder diffraction)."], "ground_state": {"method": "r²SCAN+U", "program": "dft", "energy_above_hull_meV_per_atom": 71, "magnetic_order": "antiferromagnetic"}, "notes_on_the_results": {"notes": ["It isn't an altermagnet, since a translation takes one spin's atoms to the other's, which makes the two spins' bands the same at every k-point. None of the orders that were searched is one.", "The remaining notes are on the crystal's structure and ground state.", "The crystal lies 71 meV per atom above another structure of this formula, one from our own calculations in space group Pbcn.", "Another structure of this formula, a measured one (COD 1544550) in space group P2_1/c, lies 68 meV per atom below the crystal."]}}